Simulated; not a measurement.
{"material": "HfSi on InGaP₂(001)", "family": "semiconductors under one contact", "design": {"semiconductor": "InGaP2", "face": "(001)", "contact": "HfSi"}, "name": "HfSi on InGaP₂(001)", "semiconductor": "InGaP2", "semiconductor_face": "(001)", "contact": "HfSi", "contact_structure": "FeB type", "contact_space_group": "Pnma", "spin": "none, so any magnetic order is left out", "terminating_element": null, "segregated_element": null, "method": "Periodic cells of alternating semiconductor and contact, each with two interfaces and its own orientation of the contact, which takes the strain. The learned potential PET-MAD chose each cell's endings and arrangement. Our DFT code then relaxed all but the semiconductor's middle in r²SCAN (PAW, 480 eV). A barrier joins r²SCAN's Fermi level to the bulk's HSE06 band edges through the electrostatic potential in that middle, with spin–orbit coupling in the valence edge. It and the interface energy are means of the cell's two interfaces. The interface energy is against the bulk semiconductor and the strained contact, whose strain energy is the learned potential's, at the chemical potentials given, which are in the middle of any range that is left free, and against the pure element for any added atoms. That with no reservoir has each cell at the potentials that favour it least, of those that the two crystals allow with the difference between the two mixed elements held as given. A relaxation has settled once its forces are under 0.12 eV/Å and the next step promises under 0.03 eV, or once they are under 0.35 eV/Å and two steps have gained under 0.03 eV.", "check_against_measurements": {"summary": "The calculated electron barriers were compared with 84 published values, for cleanly laid metals and a few silicides on 16 semiconductors, and their difference between two semiconductors under one contact was 0.42 eV off (root mean square), or 0.38 eV without two partly finished cases. Diamond, SiC, GaN and ZnO were then set aside, as their barriers had been 0.6 to 1.2 eV off in separate checks of changing the contact, and on the other eleven it was 0.30 eV off, against 0.58 eV for predicting none, with barriers that were 0.16 eV too low on average, and nearly 0.4 eV on ZnS, ZnTe and CdTe. The difference between two contacts on one III–V crystal was worse than predicting none, and so was that between two nitrides or other such compounds on Si or Ge. On Ge, counting a later comparison, six of the seven contacts that were calculated under 0.35 eV measure 0.49 to 0.60. The ordered alloys, InAs, GaSb, AlSb, AlP, BP, BAs, BeTe, CdSe, the polar faces of CdS, compound contacts on any of these but Si and Ge, hole barriers, interface energies and the effect of changing the face are unchecked.", "properties": {"electron barrier": {"bar": "missed, with an error in a change of 0.42 eV, against a bar of 0.40 and 1.50 for predicting no change, once two partly finished cases are counted", "least_change_taken_as_resolved": "0.45 eV"}}, "failed": {"a barrier's change between two contacts on one III–V crystal": "an error in a change of 0.22 eV, against a bar of 0.40 and 0.17 for predicting no change", "a barrier's change between two nitrides or other such compounds on Si or Ge": "an error in a change of 0.36 eV, against a bar of 0.40 and 0.26 for predicting no change"}}, "notes": ["every interface is clean and at 0 K; the search lets the outer 3 to 4 Å of each crystal mix, which for a reactive metal can take up most or all of the contact, as that may be only 11 Å thick", "the search is short and can miss the lowest arrangement, and the barriers have no image lowering or band bending", "the k-mesh is shifted to leave out the zone's centre, so states at a band's very edge aren't sampled; a negative barrier means that the Fermi level lies in the band, and its size is rough", "VASP supplied the band edges' small steps from the k-mesh to the true extrema, and the spin–orbit shift", "the two mixed elements' chemical potentials differ as the energies of formation of InP and GaP do, or as nearly as the contact allows", "InGaP₂ is an ordered crystal, which stands for the alloy with equal parts"], "caution": "Some of these results are doubtful; see the notes after them.", "electron_barrier_eV": 0.9, "hole_barrier_eV": 0.83, "hse06_band_gap_eV": 1.73, "interface_energy_J_per_m2": 0.63, "interface_energy_with_no_reservoir_J_per_m2": 1.56, "values_are": "means over the cells", "cells_without_a_result": 0, "barrier_standard_error_eV": 0.14, "barrier_standard_error_is": "from the 0.14 eV by which such a contact's cells usually scatter", "chemical_potentials_against_the_elements_eV": {"In": -0.35, "Ga": -0.64, "P": -0.35, "Hf": -0.86, "Si": -0.86}, "cells": [{"contact_face": "(100)", "contact_strains_percent": [2.7, -5.1], "area_angstrom2": 96.1, "formula": "Ga24Hf41In25P54Si30", "electron_barrier_eV": 0.9, "hole_barrier_eV": 0.83, "interface_energy_J_per_m2": 0.63, "depth_of_the_deepest_atom_whose_bonding_differs_from_the_bulks_angstrom": 4.0, "k_mesh": [4, 4, 1], "largest_force_eV_per_angstrom": 0.117, "relaxation_settled": true, "thickest_mixed_layer_angstrom": 2.3, "contact_atoms": 71, "contact_atoms_over_3.6_angstrom_from_the_semiconductors": 44, "structure_from_the_learned_potential": {"lattice_angstrom": [[4.002, 8.004, 0.0], [-8.004, 8.004, 0.0], [-0.415, 2.747, 37.36]], "species": ["Si", "Si", "Si", "Si", "Si", "Si", "Si", "Si", "Si", "Si", "Hf", "Hf", "Hf", "Hf", "Hf", "Hf", "Hf", "Hf", "Hf", "Hf", "P", "P", "P", "P", "P", "P", "In", "In", "In", "In", "In", "In", "P", "P", "P", "P", "P", "P", "Ga", "Ga", "Ga", "Ga", "Ga", "Ga", "P", "P", "P", "P", "P", "P", "In", "In", "In", "In", "In", "In", "P", "P", "P", "P", "P", "P", "Ga", "Ga", "Ga", "Ga", "Ga", "Ga", "P", "P", "P", "P", "P", "P", "In", "In", "In", "In", "In", "In", "P", "P", "P", "P", "P", "P", "Ga", "Ga", "Ga", "Ga", "Ga", "Ga", "P", "P", "P", "P", "P", "P", "In", "In", "In", "In", "In", "In", "P", "P", "P", "P", "P", "In", "Ga", "Hf", "Ga", "Ga", "Ga", "P", "P", "Ga", "P", "P", "Ga", "P", "P", "P", "Hf", "Hf", "Hf", "Hf", "Hf", "Hf", "Hf", "Hf", "Hf", "Hf", "Si", "Si", "Si", "Si", "Si", "Si", "Si", "Si", "Si", "Si", "Hf", "Hf", "Hf", "Hf", "Hf", "Hf", "Hf", "Hf", "Hf", "Hf", "Si", "Si", "Si", "Si", "Si", "Si", "Si", "Si", "Si", "Si", "Hf", "Hf", "Hf", "Hf", "Hf", "Hf", "Hf", "Hf", "Hf", "Hf"], "cartesian_positions_angstrom": [[-4.629, 5.228, -15.42], [-1.401, 6.821, -15.403], [-3.827, 11.611, -15.364], [1.806, 8.424, -15.358], [0.999, 2.003, -15.326], [-0.463, 8.907, -14.732], [-1.251, 2.52, -14.716], [-3.642, 7.306, -14.72], [-2.874, 13.718, -14.696], [1.936, 4.124, -14.672], [-2.421, 4.806, -13.946], [-1.582, 11.196, -13.94], [0.781, 6.455, -13.843], [-4.786, 9.554, -13.839], [3.997, 8.007, -13.778], [-5.17, 6.328, -12.804], [1.144, 9.718, -12.805], [-2.009, 8.024, -12.763], [-4.397, 12.768, -12.696], [0.362, 3.277, -12.695], [-0.007, 12.018, -12.094], [-0.883, 5.604, -12.088], [-3.141, 10.433, -12.087], [-6.317, 8.662, -11.954], [2.296, 7.375, -11.951], [1.993, 4.005, -10.917], [-1.822, 2.073, -10.104], [-2.18, 13.947, -10.096], [-1.95, 9.512, -9.94], [-2.054, 6.529, -9.933], [1.955, 6.166, -9.674], [-5.957, 9.857, -9.66], [0.09, 10.021, -8.472], [-4.091, 5.997, -8.471], [-3.876, 9.91, -8.288], [-0.122, 6.107, -8.294], [-0.048, 1.968, -8.267], [-3.96, 14.05, -8.267], [-3.999, 4.007, -7.129], [-3.997, 7.921, -7.013], [-3.973, 11.985, -7.024], [0.0, 0.004, -6.932], [-0.025, 4.036, -7.026], [-0.0, 8.094, -7.017], [-1.966, 12.002, -5.738], [-5.981, 8.003, -5.691], [-6.001, 12.006, -5.74], [1.982, 8.005, -5.691], [-2.03, 4.006, -5.738], [-1.998, 8.004, -5.703], [-2.001, 10.005, -4.164], [-6.003, 6.003, -4.164], [-6.003, 10.005, -4.164], [2.001, 6.003, -4.164], [-2.001, 2.001, -4.164], [-2.001, 6.003, -4.164], [0.0, 10.005, -2.616], [-4.002, 6.003, -2.616], [-4.002, 10.005, -2.616], [-4.002, 14.007, -2.616], [0.0, 2.001, -2.616], [0.0, 6.003, -2.616], [-4.002, 4.002, -1.308], [-4.002, 8.004, -1.308], [-4.002, 12.006, -1.308], [0.0, 0.0, -1.308], [0.0, 4.002, -1.308], [0.0, 8.004, -1.308], [-2.001, 12.006, 0.0], [-6.003, 8.004, 0.0], [-6.003, 12.006, 0.0], [2.001, 8.004, 0.0], [-2.001, 4.002, 0.0], [-2.001, 8.004, 0.0], [-2.001, 10.005, 1.549], [-6.003, 6.003, 1.549], [-6.003, 10.005, 1.549], [2.001, 6.003, 1.549], [-2.001, 2.001, 1.549], [-2.001, 6.003, 1.549], [0.0, 10.005, 3.098], [-4.002, 6.003, 3.098], [-4.002, 10.005, 3.098], [-4.002, 14.007, 3.098], [0.0, 2.001, 3.098], [0.0, 6.003, 3.098], [-4.002, 4.002, 4.406], [-4.002, 8.004, 4.406], [-4.002, 12.006, 4.406], [0.0, 0.0, 4.406], [0.0, 4.002, 4.406], [0.0, 8.004, 4.406], [-1.978, 12.046, 5.678], [-6.002, 7.977, 5.841], [-6.027, 12.024, 5.705], [2.006, 7.984, 5.73], [-1.998, 4.011, 5.707], [-2.012, 7.919, 5.654], [-1.877, 9.949, 7.056], [-1.914, 2.004, 7.242], [-2.169, 5.989, 7.285], [1.992, 5.996, 7.317], [-5.957, 10.085, 7.335], [-2.08, 13.922, 7.416], [-3.789, 10.17, 8.674], [-0.135, 6.244, 8.752], [0.071, 10.228, 8.731], [0.003, 2.157, 8.914], [-3.995, 5.907, 9.16], [-4.225, 13.426, 9.381], [-0.477, 4.247, 9.903], [-1.839, 11.732, 9.988], [-3.891, 8.216, 9.972], [-0.128, 8.238, 10.007], [-3.002, 4.088, 10.749], [-1.924, 9.4, 11.034], [3.479, 7.163, 11.302], [-0.077, 1.513, 11.288], [1.224, 4.099, 11.54], [-5.572, 8.988, 11.522], [-4.36, 11.536, 11.64], [0.782, 8.143, 12.21], [-1.493, 12.842, 12.271], [-2.27, 6.387, 12.288], [-1.058, 4.114, 12.858], [-0.371, 10.462, 12.904], [-6.604, 7.085, 12.956], [-3.434, 8.679, 12.959], [2.113, 5.877, 12.998], [-6.262, 10.479, 13.747], [2.579, 8.92, 13.879], [-3.868, 5.622, 14.119], [-0.687, 7.243, 14.111], [-3.112, 12.049, 14.123], [-2.622, 3.134, 14.84], [0.577, 4.78, 14.911], [-1.84, 9.552, 14.931], [-5.01, 7.89, 14.969], [-4.203, 14.373, 14.98], [-7.256, 8.512, 15.436], [-4.141, 10.038, 15.482], [1.547, 6.926, 15.545], [-0.877, 11.632, 15.571], [-1.669, 5.222, 15.583], [-2.832, 7.572, 16.502], [-5.254, 12.372, 16.45], [0.381, 9.202, 16.47], [-2.041, 13.961, 16.501], [-0.42, 2.77, 16.423], [-3.233, 4.36, 17.548], [-5.648, 9.167, 17.524], [-0.015, 5.986, 17.535], [-2.469, 10.764, 17.521], [3.195, 7.6, 17.523], [-4.481, 6.856, 18.483], [1.114, 3.662, 18.453], [-1.262, 8.472, 18.472], [-3.704, 13.262, 18.472], [-2.058, 2.07, 18.459], [-2.208, 6.348, 19.062], [-4.64, 11.144, 19.064], [1.0, 7.958, 19.068], [-1.433, 12.739, 19.056], [0.184, 1.552, 19.079], [-3.463, 8.843, 19.975], [2.122, 5.638, 20.008], [-0.247, 10.447, 19.989], [-6.687, 7.234, 19.982], [-1.053, 4.043, 20.008], [-3.857, 5.619, 21.039], [-6.268, 10.436, 21.079], [-0.646, 7.233, 21.062], [-3.072, 12.028, 21.049], [2.542, 8.841, 21.085]]}, "structure_relaxed_in_r2scan": {"lattice_angstrom": [[4.002, 8.004, 0.0], [-8.004, 8.004, 0.0], [-0.424, 2.748, 37.339]], "species": ["Si", "Si", "Si", "Si", "Si", "Si", "Si", "Si", "Si", "Si", "Hf", "Hf", "Hf", "Hf", "Hf", "Hf", "Hf", "Hf", "Hf", "Hf", "P", "P", "P", "P", "P", "P", "In", "In", "In", "In", "In", "In", "P", "P", "P", "P", "P", "P", "Ga", "Ga", "Ga", "Ga", "Ga", "Ga", "P", "P", "P", "P", "P", "P", "In", "In", "In", "In", "In", "In", "P", "P", "P", "P", "P", "P", "Ga", "Ga", "Ga", "Ga", "Ga", "Ga", "P", "P", "P", "P", "P", "P", "In", "In", "In", "In", "In", "In", "P", "P", "P", "P", "P", "P", "Ga", "Ga", "Ga", "Ga", "Ga", "Ga", "P", "P", "P", "P", "P", "P", "In", "In", "In", "In", "In", "In", "P", "P", "P", "P", "P", "In", "Ga", "Hf", "Ga", "Ga", "Ga", "P", "P", "Ga", "P", "P", "Ga", "P", "P", "P", "Hf", "Hf", "Hf", "Hf", "Hf", "Hf", "Hf", "Hf", "Hf", "Hf", "Si", "Si", "Si", "Si", "Si", "Si", "Si", "Si", "Si", "Si", "Hf", "Hf", "Hf", "Hf", "Hf", "Hf", "Hf", "Hf", "Hf", "Hf", "Si", "Si", "Si", "Si", "Si", "Si", "Si", "Si", "Si", "Si", "Hf", "Hf", "Hf", "Hf", "Hf", "Hf", "Hf", "Hf", "Hf", "Hf"], "cartesian_positions_angstrom": [[-4.632, 5.214, -15.442], [-1.403, 6.817, -15.426], [-3.826, 11.602, -15.381], [1.814, 8.42, -15.373], [1.01, 2.0, -15.333], [-0.455, 8.914, -14.734], [-1.243, 2.531, -14.724], [-3.655, 7.295, -14.727], [-2.883, 13.712, -14.698], [1.93, 4.138, -14.664], [-2.446, 4.814, -13.978], [-1.589, 11.204, -13.972], [0.763, 6.472, -13.864], [-4.78, 9.552, -13.845], [3.999, 8.015, -13.791], [-5.178, 6.271, -12.79], [1.164, 9.77, -12.806], [-2.017, 8.012, -12.8], [-4.372, 12.712, -12.682], [0.337, 3.343, -12.689], [-0.014, 12.011, -12.086], [-0.893, 5.612, -12.091], [-3.133, 10.422, -12.077], [-6.268, 8.592, -11.938], [2.254, 7.426, -11.95], [1.988, 3.998, -10.87], [-1.767, 2.128, -10.106], [-2.228, 13.907, -10.094], [-2.001, 9.506, -9.922], [-1.999, 6.523, -9.915], [1.953, 6.178, -9.693], [-5.948, 9.839, -9.678], [0.094, 9.998, -8.501], [-4.091, 6.019, -8.494], [-3.896, 9.905, -8.256], [-0.096, 6.108, -8.264], [-0.022, 1.968, -8.255], [-3.983, 14.046, -8.254], [-3.999, 4.004, -7.163], [-4.001, 7.915, -7.002], [-3.98, 11.98, -7.018], [-0.001, 0.003, -6.932], [-0.017, 4.033, -7.02], [0.003, 8.1, -7.009], [-1.961, 12.003, -5.747], [-5.987, 8.0, -5.686], [-6.001, 12.007, -5.732], [1.985, 8.009, -5.685], [-2.036, 4.006, -5.747], [-1.998, 8.004, -5.699], [-2.001, 10.005, -4.164], [-6.003, 6.003, -4.164], [-6.003, 10.005, -4.164], [2.001, 6.003, -4.164], [-2.001, 2.001, -4.164], [-2.001, 6.003, -4.164], [0.0, 10.005, -2.616], [-4.002, 6.003, -2.616], [-4.002, 10.005, -2.616], [-4.002, 14.007, -2.616], [0.0, 2.001, -2.616], [0.0, 6.003, -2.616], [-4.002, 4.002, -1.308], [-4.002, 8.004, -1.308], [-4.002, 12.006, -1.308], [0.0, 0.0, -1.308], [0.0, 4.002, -1.308], [0.0, 8.004, -1.308], [-2.001, 12.006, 0.0], [-6.003, 8.004, 0.0], [-6.003, 12.006, 0.0], [2.001, 8.004, 0.0], [-2.001, 4.002, 0.0], [-2.001, 8.004, 0.0], [-2.001, 10.005, 1.549], [-6.003, 6.003, 1.549], [-6.003, 10.005, 1.549], [2.001, 6.003, 1.549], [-2.001, 2.001, 1.549], [-2.001, 6.003, 1.549], [0.0, 10.005, 3.098], [-4.002, 6.003, 3.098], [-4.002, 10.005, 3.098], [-4.002, 14.007, 3.098], [0.0, 2.001, 3.098], [0.0, 6.003, 3.098], [-4.002, 4.002, 4.406], [-4.002, 8.004, 4.406], [-4.002, 12.006, 4.406], [0.0, 0.0, 4.406], [0.0, 4.002, 4.406], [0.0, 8.004, 4.406], [-1.978, 12.04, 5.671], [-6.004, 7.972, 5.839], [-6.029, 12.041, 5.704], [2.009, 7.986, 5.728], [-1.994, 4.016, 5.71], [-2.011, 7.908, 5.648], [-1.857, 9.94, 7.044], [-1.895, 2.004, 7.24], [-2.154, 5.99, 7.296], [1.991, 6.015, 7.344], [-5.939, 10.086, 7.314], [-2.027, 13.912, 7.423], [-3.771, 10.187, 8.637], [-0.132, 6.277, 8.773], [0.088, 10.235, 8.706], [0.026, 2.191, 8.913], [-3.946, 5.918, 9.173], [-4.196, 13.415, 9.347], [-0.464, 4.271, 9.904], [-1.784, 11.8, 9.949], [-3.89, 8.24, 9.963], [-0.17, 8.282, 10.024], [-2.989, 4.077, 10.779], [-1.947, 9.491, 11.018], [3.445, 7.179, 11.325], [-0.098, 1.513, 11.281], [1.222, 4.066, 11.572], [-5.579, 8.94, 11.538], [-4.302, 11.672, 11.629], [0.768, 8.154, 12.23], [-1.553, 12.847, 12.285], [-2.289, 6.413, 12.281], [-1.09, 4.129, 12.889], [-0.39, 10.48, 12.932], [-6.619, 7.074, 12.966], [-3.433, 8.689, 12.974], [2.08, 5.893, 13.01], [-6.215, 10.472, 13.756], [2.583, 8.919, 13.902], [-3.876, 5.604, 14.134], [-0.706, 7.241, 14.142], [-3.128, 12.048, 14.17], [-2.629, 3.134, 14.846], [0.552, 4.803, 14.923], [-1.849, 9.552, 14.945], [-5.008, 7.874, 14.971], [-4.215, 14.37, 14.981], [-7.255, 8.516, 15.45], [-4.148, 10.03, 15.518], [1.533, 6.936, 15.563], [-0.889, 11.641, 15.601], [-1.692, 5.23, 15.616], [-2.844, 7.575, 16.502], [-5.27, 12.368, 16.439], [0.362, 9.208, 16.471], [-2.056, 13.964, 16.499], [-0.439, 2.77, 16.404], [-3.241, 4.355, 17.578], [-5.661, 9.161, 17.546], [-0.027, 5.986, 17.549], [-2.481, 10.752, 17.544], [3.189, 7.604, 17.541], [-4.49, 6.853, 18.466], [1.105, 3.661, 18.425], [-1.269, 8.47, 18.455], [-3.718, 13.261, 18.451], [-2.064, 2.07, 18.438], [-2.206, 6.336, 19.068], [-4.645, 11.133, 19.067], [1.0, 7.948, 19.072], [-1.438, 12.725, 19.058], [0.182, 1.543, 19.086], [-3.465, 8.835, 19.936], [2.118, 5.629, 19.973], [-0.246, 10.442, 19.952], [-6.691, 7.228, 19.941], [-1.047, 4.037, 19.973], [-3.861, 5.611, 21.024], [-6.27, 10.432, 21.068], [-0.652, 7.231, 21.05], [-3.078, 12.019, 21.031], [2.535, 8.835, 21.075]]}}], "notes_on_the_results": {"notes": ["in cell 1 the two interfaces together are rich in the semiconductor's anions, as the search could choose among a face's endings and add atoms; a real contact with fewer to draw on could have another barrier", "in its cell the two crystals have mixed, so the interface isn't abrupt: the barrier there is that of the mixed layer found, and not of the contact's own crystal and face, and the interface energy includes the heat of that reaction, as far as this thin cell and short search let it go", "the search could add or remove atoms at the chemical potentials given, as if from a reservoir, and the interface energy includes what that gained; had the two crystals been their only source, with pure elements left over or the alloy's proportions shifted, the same cells would give 1.56 J/m², or less if those elements reacted in turn", "along (001) this ordered alloy is a stack of pure planes, and the search tried only three of each face's four endings, so which parent compound's layer meets the contact, and a surplus of up to a plane, may come from that limit or from only a slight preference"]}, "run_times": ["structure search with the learned potential PET-MAD, 2 runs (174 to 186 atoms): 898 to 1,632 s each on 16 vCPUs (AMD EPYC).", "r²SCAN relaxation in our DFT code (174 atoms): 342 s on 16 vCPUs (AMD EPYC).", "r²SCAN single point in our DFT code (174 atoms): 477 s on 60 vCPUs (AMD EPYC)."]}